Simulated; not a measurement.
{"material": "amorphous Al₅₅B₄₅ oxynitride with 21% N", "family": "silicate glasses and oxynitrides", "design": {"base": "B", "second": "Al", "second_percent": 55, "third": null, "third_percent": 0, "fourth": null, "fourth_percent": 0, "nitrogen": 21}, "nominal_atomic_percent": {"Al": 23.33, "B": 19.09, "N": 12.09, "O": 45.49}, "method": "One cell of this glass, which learned potentials quenched from the melt and DFT then relaxed. One cell's values scatter about the glass's. Springs kept the hot anions from pairing. So fast a quench leaves more disorder than a real glass has, and the composition may really crystallise or unmix. VASP then calculated the cells in r²SCAN+rVV10 at one k-point, without spin. A cell counts as relaxed if no force is over 0.15 eV/Å. A learned potential proposes how the ions follow a strain or a field, and directions in which it slides are pinned. That can leave one cell's modulus a fifth too high. The moduli are Voigt's averages, an upper bound. Neighbours are counted within 1.32 times the cation's usual distance to its three nearest anions, and their means are over the cations. The mean bond length averages each kind of bond's median. The formation energy is from the elements' crystals and molecules, whose runs had their own cutoff and k-meshes, with no correction. The electrons' responses are plain r²SCAN's. The spectrum is of independent electrons on a finer mesh, with the empty bands raised by HSE06's shift. Tauc's line is fitted where α is 30,000 to 200,000 per cm, and no gap is given where it ends well below the cells' lowest transitions. The index is at 633 nm, from ε∞ in a finite field, with that spectrum's dispersion.", "check_against_measurements": {"summary": "Against measurements on dense films and bulk glasses of oxides and oxynitrides, this method's mean error, and its root-mean-square error in a change, were: density 1% low and 5% (45 cases); Young's modulus 18% low and 21% (29 cases); index 1% high and 3% (34 cases); dielectric constant κ 3% low and 37% (76 cases); Tauc gap 13% low and 23% (31 cases, and 1 with no value). Over amorphous materials of all sorts, they were 1% high and 2% for 50 bond lengths, and 1% high and 13% for 53 coordination numbers. No formation energy or thermal conductivity was compared.", "properties": {"density": {"bar": "met", "least_change_taken_as_resolved": "12%"}, "Young's modulus": {"bar": "missed, with an error in a change of 21% (23% among films), against a bar of 11% and 64% for predicting no change", "least_change_taken_as_resolved": "26%"}, "refractive index": {"bar": "missed, with an error in a change of 4.1% among films, against a bar of 3.5% and 19% for predicting no change", "least_change_taken_as_resolved": "7%"}, "dielectric constant κ": {"bar": "missed, with an error in a change of 37% (45% among films), against a bar of 15% and 90% for predicting no change", "least_change_taken_as_resolved": "57%"}, "Tauc gap": {"bar": "missed, with an error in a change of 23%, against a bar of 9% and 39% for predicting no change", "least_change_taken_as_resolved": "26%"}, "mean bond length": {"bar": "missed, with an error in a change of 2.7% among films, against a bar of 2% and 22% for predicting no change", "least_change_taken_as_resolved": "4%"}, "mean coordination number": {"bar": "missed, with an error in a change of 13% (15% among films), against a bar of 10% and 69% for predicting no change", "least_change_taken_as_resolved": "17%"}}}, "atoms_in_the_cell": {"Al": 23, "B": 19, "N": 12, "O": 45}, "density_g_per_cm3": 2.711, "youngs_modulus_gpa": 133.77, "mean_coordination": 3.905, "mean_bond_length_angstrom": 1.688, "formation_energy_ev_per_atom": -2.487, "bulk_modulus_gpa": 88.937, "shear_modulus_gpa": 53.537, "failures": [], "structure_from_the_learned_potential": {"cubic_cell_side_angstrom": 10.2, "positions_angstrom": {"Al": [[1.14, 7.355, 1.69], [0.4, 7.253, 4.62], [0.908, 2.33, 3.784], [9.287, 1.334, 8.881], [8.994, 1.445, 1.809], [6.916, 2.344, 9.745], [3.654, 4.105, 6.314], [8.891, 6.227, 2.61], [6.726, 6.526, 9.843], [6.721, 1.314, 4.092], [1.094, 5.185, 6.969], [2.144, 7.698, 7.643], [8.429, 4.705, 5.293], [0.166, 9.921, 5.403], [5.354, 9.623, 10.04], [4.268, 6.736, 2.391], [5.061, 9.117, 4.094], [9.827, 6.302, 9.816], [2.458, 5.065, 9.341], [3.945, 1.489, 8.155], [0.468, 3.962, 1.647], [7.93, 9.613, 0.326], [8.356, 8.863, 3.41]], "B": [[4.412, 6.931, 5.807], [8.415, 5.513, 7.464], [1.246, 1.1, 7.628], [9.093, 1.965, 4.982], [4.667, 1.353, 5.552], [7.661, 1.937, 6.839], [5.969, 5.685, 7.066], [3.458, 9.057, 1.802], [4.539, 9.365, 6.989], [4.414, 6.937, 8.15], [6.363, 7.641, 1.709], [1.666, 2.545, 9.589], [4.183, 2.924, 10.177], [0.155, 8.916, 9.323], [7.953, 4.657, 0.912], [4.103, 4.182, 1.504], [7.835, 3.551, 3.022], [2.428, 10.144, 4.026], [1.817, 4.961, 4.086]], "N": [[7.267, 5.256, 6.679], [8.702, 4.293, 2.105], [4.699, 10.102, 5.783], [9.247, 9.765, 9.304], [5.677, 6.336, 8.346], [4.739, 5.57, 6.19], [2.865, 7.756, 1.747], [0.791, 1.922, 8.722], [6.658, 8.292, 0.304], [7.796, 1.745, 5.526], [4.108, 7.913, 6.99], [7.745, 2.075, 8.111]], "O": [[9.758, 0.974, 4.261], [0.931, 5.806, 8.736], [4.76, 9.987, 8.271], [5.772, 6.354, 1.302], [2.202, 1.267, 4.204], [0.486, 5.73, 1.23], [4.318, 2.368, 6.524], [0.328, 2.186, 2.11], [1.391, 3.701, 0.113], [1.233, 6.896, 6.338], [8.277, 6.021, 0.659], [6.813, 9.768, 3.945], [4.477, 7.427, 4.555], [7.277, 4.102, 4.08], [3.902, 5.005, 2.519], [3.014, 2.164, 9.636], [3.494, 9.735, 3.19], [9.296, 5.937, 4.364], [9.301, 8.604, 5.002], [2.108, 4.46, 5.378], [3.86, 4.464, 0.085], [7.537, 7.446, 2.649], [3.218, 6.726, 8.816], [8.486, 6.267, 8.589], [1.696, 6.254, 3.811], [2.518, 0.81, 7.371], [7.06, 4.085, 0.119], [9.542, 4.886, 6.844], [8.638, 9.942, 1.966], [9.73, 3.156, 4.865], [2.564, 4.287, 7.726], [5.108, 1.818, 4.365], [3.917, 9.802, 0.78], [10.032, 7.73, 2.827], [7.646, 2.17, 2.794], [1.612, 9.212, 4.646], [5.323, 8.273, 2.485], [4.468, 2.862, 1.391], [0.204, 7.902, 0.15], [6.589, 0.648, 0.122], [1.458, 3.968, 3.191], [0.188, 0.7, 6.813], [8.66, 2.037, 0.229], [1.19, 8.861, 8.432], [5.147, 2.516, 9.206]]}}, "structure_relaxed_by_dft": {"cubic_cell_side_angstrom": 10.163, "positions_angstrom": {"Al": [[1.107, 7.412, 1.664], [0.508, 7.275, 4.645], [0.909, 2.318, 3.72], [9.131, 1.419, 8.821], [8.906, 1.443, 1.771], [6.756, 2.282, 9.784], [3.791, 4.066, 6.248], [8.984, 6.188, 2.667], [6.461, 6.39, 9.911], [6.728, 1.288, 4.096], [1.263, 5.107, 6.798], [1.81, 7.471, 7.941], [8.542, 4.631, 5.311], [0.15, 9.876, 5.406], [5.276, 9.549, 9.966], [4.249, 6.696, 2.573], [5.075, 9.082, 4.06], [9.724, 6.367, 9.723], [2.591, 5.136, 9.303], [3.843, 1.449, 8.135], [0.377, 3.993, 1.618], [7.85, 9.518, 0.319], [8.4, 8.816, 3.394]], "B": [[4.619, 6.836, 5.72], [8.621, 5.664, 7.372], [1.13, 1.22, 7.559], [9.1, 1.914, 5.007], [4.663, 1.33, 5.528], [7.547, 1.956, 6.827], [6.106, 5.56, 7.037], [3.437, 8.985, 1.769], [4.615, 9.265, 6.91], [4.538, 6.906, 8.029], [6.347, 7.6, 1.698], [1.519, 2.656, 9.514], [4.011, 2.824, 0.068], [0.069, 8.997, 9.315], [7.784, 4.526, 0.867], [3.997, 4.108, 1.616], [7.77, 3.579, 3.027], [2.428, 10.087, 4.018], [1.9, 4.942, 4.014]], "N": [[7.441, 5.241, 6.699], [8.578, 4.352, 2.075], [4.674, 10.053, 5.718], [9.131, 9.826, 9.262], [5.671, 6.101, 8.328], [4.945, 5.459, 6.057], [2.863, 7.678, 1.738], [0.644, 2.082, 8.609], [6.577, 8.188, 0.256], [7.797, 1.723, 5.534], [4.519, 7.812, 6.857], [7.521, 2.097, 8.104]], "O": [[9.713, 0.93, 4.214], [1.091, 5.991, 8.805], [4.685, 9.921, 8.217], [5.724, 6.281, 1.413], [2.191, 1.252, 4.16], [0.266, 5.819, 1.312], [4.35, 2.329, 6.537], [0.269, 2.213, 2.063], [1.285, 3.832, 0.073], [1.329, 6.865, 6.347], [8.109, 5.688, 0.139], [6.838, 9.698, 3.946], [4.505, 7.32, 4.433], [7.309, 4.12, 4.134], [3.878, 4.944, 2.639], [2.834, 2.186, 9.604], [3.483, 9.663, 3.171], [9.398, 5.887, 4.377], [9.273, 8.539, 5.04], [2.234, 4.406, 5.301], [3.825, 4.443, 0.189], [7.617, 7.386, 2.527], [3.335, 6.825, 8.729], [8.86, 6.674, 8.215], [1.768, 6.248, 3.813], [2.401, 0.924, 7.298], [6.709, 3.861, 0.447], [9.699, 4.826, 6.832], [8.591, 9.897, 1.93], [9.755, 3.106, 4.867], [2.679, 4.354, 7.684], [5.122, 1.832, 4.356], [3.841, 9.747, 0.737], [10.054, 7.787, 2.893], [7.612, 2.182, 2.804], [1.61, 9.161, 4.667], [5.343, 8.285, 2.45], [4.184, 2.751, 1.494], [0.098, 7.969, 0.196], [6.514, 0.583, 0.171], [1.419, 3.982, 3.133], [0.076, 0.766, 6.759], [8.555, 2.104, 0.219], [1.14, 8.934, 8.461], [4.986, 2.392, 9.284]]}}, "run_times": ["melt and quench on the learned potential PET-MAD-S 1.6 (with VASP's single points, to correct its pressure), 6 runs (99 atoms): 3,147 to 8,030 s each on 4 vCPUs (AMD EPYC, Intel Xeon).", "r²SCAN+rVV10 relaxation in VASP, 6 runs (99 atoms): 246 to 1,163 s each on 16 vCPUs (AMD EPYC).", "r²SCAN response to a field in VASP, 4 runs (99 atoms): 696 to 926 s each on 16 vCPUs (AMD EPYC).", "r²SCAN+rVV10 force constants in VASP, 4 runs (99 atoms): 444 to 680 s each on 16 vCPUs (AMD EPYC).", "r²SCAN+rVV10 elastic constants in VASP, 5 runs (99 atoms): 551 to 882 s each on 16 vCPUs (AMD EPYC, Intel Xeon).", "HSE06 levels in VASP, 4 runs (99 atoms): 90 to 156 s each on 16 vCPUs (AMD EPYC).", "r²SCAN optical spectrum in VASP, 4 runs (99 atoms): 319 to 398 s each on 16 vCPUs (AMD EPYC).", "r²SCAN+rVV10 elastic constants in VASP, with no result: 574 s on 16 vCPUs (AMD EPYC).", "r²SCAN response to a field in VASP (again, by damped steps, as the Born charges had missed their sum rule) (99 atoms): 897 s on 16 vCPUs (AMD EPYC)."]}